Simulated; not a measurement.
{"formula": "Mg4GaSi3", "space_group": "Pmm2", "property": "relaxed structure and formation energy", "method": {"name": "r²SCAN", "program": "dft", "known_error": "On alloys and other crystals with few anions or none in our tests, it missed measured formation enthalpies by 0.05 eV per atom and volumes by 1.5% on average. Its competing phases and elements may have used any of our builds. Put on one zero, their energies agreed within 0.13 meV per atom in nine of ten, but about one magnetic run in fifty ended in another state."}, "notes": ["A learned potential took the relaxation's first steps, and DFT finished it. No distortion of lower symmetry was looked for, except any that an order of spins or orbitals brings, so the crystal may be unstable against one.", "The hull is built from a list of measured and predicted phases of these elements, in the same method. Most of those were relaxed by a learned potential and then loosely by DFT, which in a few left the potential's cell as it was.", "The states at the Fermi level are averaged over about 0.1 eV.", "A label such as Mg1 counts that element's sites, in the structure's order.", "The formation energy is relative to hcp Mg, α-Ga and diamond Si.", "Our list of phases has no other structure of this formula, so none was compared."], "structure": {"cell": {"a": 3.797, "b": 4.123, "c": 9.656}, "sites": [["Mg", "1a", 0, 0, 0], ["Mg", "1b", 0, 0.5, 0.5015], ["Mg", "1c", 0.5, 0, 0.2834], ["Mg", "1d", 0.5, 0.5, 0.7795], ["Ga", "1a", 0, 0, 0.7202], ["Si", "1b", 0, 0.5, 0.219], ["Si", "1c", 0.5, 0, 0.5607], ["Si", "1d", 0.5, 0.5, 0.0639]], "relaxed_in": "r²SCAN", "before_relaxation": {"source": "a guess, made by putting other elements into another crystal's structure, and relaxing or resizing it with learned potentials", "space_group": "Pmm2", "cell": {"a": 3.793, "b": 4.125, "c": 9.589}, "sites": [["Mg", "1a", 0, 0, 0], ["Mg", "1b", 0, 0.5, 0.4997], ["Mg", "1c", 0.5, 0, 0.2754], ["Mg", "1d", 0.5, 0.5, 0.7729], ["Ga", "1a", 0, 0, 0.7179], ["Si", "1b", 0, 0.5, 0.216], ["Si", "1c", 0.5, 0, 0.5565], ["Si", "1d", 0.5, 0.5, 0.0589]]}}, "values": {"formation_energy_eV_per_atom": -0.053, "energy_above_hull_meV_per_atom": 109, "cohesive_energy_eV_per_atom": 3.01, "band_gap_eV": 0.0, "states_at_fermi_level_per_eV_per_atom": 0.33, "unenhanced_sommerfeld_coefficient_mJ_per_K2_per_mol_of_atoms": 0.77, "density_g_per_cm3": 2.76, "volume_Å3_per_atom": 18.89, "magnetic_order": "none", "dimensions_of_bonding": 3, "is_polar": true, "nearest_neighbours_Å": {"Si–Si": 2.42, "Ga–Si": 2.44, "Mg–Si": 2.68, "Mg–Ga": 2.7}, "neighbours": {"Mg1": "1 Ga at 2.70 Å, 6 Si (4 at 2.87 and 2 at 2.95 Å) and 2 Mg at 3.33 Å", "Mg2": "5 Si (1 at 2.73 and 4 at 2.86 Å), 2 Ga at 2.95 Å and 2 Mg at 3.29 Å", "Mg3": "7 Si (1 at 2.68, 4 at 2.87 and 2 at 2.96 Å) and 2 Mg at 3.33 Å", "Mg4": "3 Si (1 at 2.75 and 2 at 2.95 Å), 4 Ga at 2.86 Å and 2 Mg at 3.29 Å", "Ga": "2 Si at 2.44 Å (102° apart) and 7 Mg (1 at 2.70, 4 at 2.86 and 2 at 2.95 Å)", "Si1 and Si3": "2 Si at 2.42 Å (103° apart) and 7 Mg at 2.73 to 2.96 Å", "Si2": "2 Ga at 2.44 Å and 7 Mg (1 at 2.68, 4 at 2.86 and 2 at 2.95 Å)"}, "shortest_distances_of_other_pairs_Å": {"Ga–Ga": 3.8}, "lowest_mixture_of_other_formulas": [{"formula": "Mg2Si", "space_group": "Fm-3m", "share_of_atoms": 0.656, "formation_energy_eV_per_atom": -0.204, "structure_is_from": "the Materials Project"}, {"formula": "MgGa2", "space_group": "P6_3/mmc", "share_of_atoms": 0.188, "formation_energy_eV_per_atom": -0.149, "structure_is_from": "the Materials Project"}, {"formula": "Si", "share_of_atoms": 0.156}], "energy_above_that_mixture_meV_per_atom": 109}, "notes_on_the_results": {"notes": ["The relaxed crystal is itself among the listed phases, one built by analogy with a form of Sr₄GaSi₃.", "No moments survive from a start with parallel spins."]}, "run_times": {"relaxation_and_ground_state": ["The learned potential PET-MAD, first guess at the structure, which DFT may not use (8 atoms): 10 s on 4 vCPUs (Intel Xeon).", "r²SCAN single point, 4 runs (8 atoms): from 14 s (210 k-points, light settings) to 42 s (616 k-points) on 4 vCPUs (Intel Xeon), summing to 94 s.", "r²SCAN relaxation, 2 runs (8 atoms): 7 s (252 k-points, 8 steps) and 13 s (616 k-points, 6 steps) on 16 vCPUs (AMD EPYC).", "r²SCAN single point with band energies (8 atoms, 288 k-points, bands at 264 k-points): 19 s on 16 vCPUs (Intel Xeon).", "Together these used 17 vCPU-minutes."]}}